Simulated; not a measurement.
{"formula": "Cd4Te3Se", "space_group": "P-43m", "property": "barrier to an ion's migration", "of": {"ion": "Cd", "charge": 2, "mechanism": "vacancy", "path": "the easiest"}, "method": {"name": "r²SCAN+rVV10 in a supercell, on paths from nudged elastic bands in the learned potential PET-MAD", "program": "The DFT code, with UPET 0.3.1 and ASE 3.30 for the paths", "known_error": "For doubly charged ions in crystals without moments we have compared only four barriers with measurements, which plain r²SCAN missed by 0.1 to 0.3 eV, three of them too low."}, "notes": ["The barrier is the least energy, above the lowest form of one isolated vacancy, at which the hops that were found join into an endless path. The energy to make the vacancy, its binding to other defects, and zero-point motion are left out.", "The supercell has 64 atoms and repeats every 12.8 Å, with the crystal's lattice held. The vacancy is made by removing Cd²⁺, against a uniform background charge, so no polaron goes with it.", "The potential's own values, the neighbours at the saddle and the size corrections come from structures that the learned potential PET-MAD relaxed and DFT didn't. The potential was trained on r²SCAN, and has no notion of charge.", "Each energy has its own size correction, for the strain between the defect and its periodic copies, which the potential finds in a cell of 256 atoms. By a sum over point charges, the charge's interaction with its copies makes the barrier too high by about 0.5 eV divided by the static permittivity, which wasn't calculated.", "Fixed settings of the search for hops, unless a run says otherwise: BFGS relaxes the defect's forms to 0.015 eV/Å or for 150 steps, whichever comes first. A band starts with 5 to 9 images between its ends, and has springs of 1 eV/Å² and the improved tangent. FIRE moves it to 0.3 eV/Å or for 25 steps, and then, with its top image climbing and looser limits for the others, to 0.04 eV/Å or for 80 steps. A band that passes a resting place is split there. A top image that hasn't settled is then moved on its own, by BFGS. A hop is given up if its ends relax to other places, if over 0.12 eV/Å is left on its top image, or if an atom jumps over 2.2 Å between images. In a larger cell BFGS relaxes each form and saddle to 0.01 eV/Å or for 110 steps, with a saddle kept from moving along its band. Any band still running 120 minutes into the search is stopped, and so is any relaxation at 180 minutes.", "Fixed settings of DFT's correction of a hop: it takes up to 10 quasi-Newton steps, which start from the potential's force constants and move no atom over 0.2 Å. They end once the next is predicted to change the energy by under 0.02 eV, or 0.06 after the last that is allowed, and that change is added. A saddle whose first forces reach 0.15 eV/Å (rms) is also tested by a step off it, if any step is left.", "The values leave out spin–orbit coupling.", "The remaining notes are on the crystal's structure and ground state.", "Without spin–orbit coupling, a narrow gap in r²SCAN+rVV10 of a compound of Sb, Te, Hg or Tl can be too wide as well as too narrow.", "With spin–orbit coupling a gap in r²SCAN+rVV10 is usually too narrow, so it needn't be nearer the real one than the gap without."], "caution": "Some of these results are doubtful; see the notes after them.", "values": {"barrier_eV": 0.86, "path_crosses_the_crystal": "in all three directions", "hops_calculated_in_DFT": [{"between": "two Cd sites", "length_Å": 4.37, "direction": "along ⟨110⟩", "saddle_above_the_lowest_form_eV": 0.85}, {"between": "two Cd sites", "length_Å": 4.7, "direction": "along ⟨110⟩", "saddle_above_the_lowest_form_eV": 0.86}, {"between": "two Cd sites", "length_Å": 4.54, "direction": "along ⟨110⟩", "saddle_above_the_lowest_form_eV": 1.06}], "neighbours_of_the_moving_ion": {"at_the_limiting_saddle": "5 Te at 2.71 to 3.06 Å and 2 Cd at 3.63 Å", "nearest_other_atom_there": "Te at 3.98 Å", "nearest_Te_there_had_they_not_moved": "2.42 to 3.32 Å", "nearest_Te_when_it_is_on_its_lattice_site": "3 at 2.81 Å"}, "size_correction_in_the_barrier_eV": -0.03, "by_the_learned_potential_alone": {"barrier_eV": 0.93, "energies_along_the_limiting_hop_without_size_correction_eV": [0.01, 0.12, 0.33, 0.61, 0.83, 0.96, 0.85, 0.6, 0.34, 0.11, 0.0], "limiting_hop_bows_by_Å": 1.0}}, "structure": {"cell": {"a": 6.414}, "sites": [["Cd", "4e", 0.2409, 0.2409, 0.2409], ["Te", "3c", 0, 0.5, 0.5], ["Se", "1a", 0, 0, 0]], "relaxed_in": "r²SCAN+rVV10", "starting_structure": "an ordered model of a disordered alloy, made by putting other elements into a structure from the Materials Project or the Crystallography Open Database and relaxing it with the learned potential PET-OMat"}, "ground_state": {"method": "r²SCAN+rVV10", "program": "dft", "energy_above_hull_meV_per_atom": 11, "magnetic_order": "none"}, "notes_on_the_results": {"notes": ["For the vacancy and the saddle, DFT's energy is that of a structure which the potential relaxed and DFT didn't, since DFT's forces on it were already small.", "On the potential's vacancy and saddle, r²SCAN+rVV10 found forces of 0.05 eV/Å (rms), so small that the energy to be gained by relaxing was only estimated.", "In the supercell the potential has 0.96 eV for the saddle that limits its own easiest path, and on the same structures, with no atom moved, a second potential, PET-OMat, has 0.91 eV.", "The search follows a limited number of forms and hops, and can miss a lower path. Of 4 candidate hops, 3 were followed to a saddle."]}, "run_times": {"this_property": ["The learned potential PET-MAD, relaxations and nudged elastic bands for a vacancy's hops (63 atoms, at least 3 paths, minima and saddles relaxed again with 255 atoms): 99 s on 16 vCPUs (Intel Xeon).", "The learned potential PET-MAD, finite-difference Hessian to precondition DFT's steps, 4 runs (63 atoms): 44 to 60 s each on 4 vCPUs (AMD EPYC), summing to 3.7 min.", "r²SCAN+rVV10 single point, 6 runs (63 atoms, 1 k-point, charged cell): 16 to 21 s each on 16 vCPUs (AMD EPYC), summing to 1.8 min.", "Together these used 71 vCPU-minutes."]}}